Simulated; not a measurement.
{"formula": "Y2Pd2Ge3", "space_group": "Cmcm", "property": "plasma frequency and Fermi velocity", "method": {"name": "r²SCAN", "program": "The DFT code and BoltzTraP2 26.3.1", "known_error": "In our tests on 28 metals, its plasma frequencies missed the measured ones by 13% in the median and were mostly too high, most of all in the magnets Fe and FeSn, at 1.7 and 2.6 times the measured."}, "notes": ["BoltzTraP2 interpolated the bands from 2520 irreducible k-points. The sums over the Fermi surface are at 300 K, without spin–orbit coupling. The plasma frequency is Drude's, unscreened. All electrons are taken to have one mean free path λ, which isn't calculated. Correlations that make electrons heavier are left out."], "structure": {"cell": {"a": 4.207, "b": 18.158, "c": 7.012}, "sites": [["Y", "4c", 0, 0.0538, 0.25], ["Y", "4c", 0, 0.8445, 0.25], ["Pd", "8f", 0, 0.3051, 0.549], ["Ge", "4c", 0, 0.2232, 0.25], ["Ge", "8f", 0, 0.4372, 0.0665]], "relaxed_in": "r²SCAN", "starting_structure": "a calculated one from the Alexandria database"}, "values": {"plasma_frequency_eV": 2.65, "rms_fermi_velocity_1e5_m_per_s": 3.51, "resistivity_times_mean_free_path_1e-16_ohm_m2": 27.9, "lowest_plasma_frequency_eV": 2.1, "highest_plasma_frequency_eV": 3.48, "resistivity_times_mean_free_path_along_best_axis_1e-16_ohm_m2": 18.0, "resistivity_times_mean_free_path_along_worst_axis_1e-16_ohm_m2": 39.8}, "ground_state": {"method": "r²SCAN", "program": "dft", "energy_above_hull_meV_per_atom": 4, "magnetic_order": "none"}, "notes_on_the_results": {"notes": ["The plasma frequency is 3.48 eV along a, 2.14 along b and 2.10 along c, with a root mean square of 2.65. On their own k-mesh, these sums have 0.42 states per eV and atom at the Fermi level.", "The resistivity times λ is 18.0 × 10⁻¹⁶ Ω m² along a, 37.0 along c and 39.8 along b, with a harmonic mean of 27.9."]}, "run_times": {"this_property": ["r²SCAN single point with band energies, 11 runs (14 atoms, 200 k-points): from 13 s (bands at 71 k-points) to 61 s (bands at 840 k-points) on 16 vCPUs (AMD EPYC), summing to 7.3 min.", "BoltzTraP2, band interpolation and Boltzmann transport, 5 runs (14 atoms, 6 bands): from 3 s (390 irreducible k-points) to 35 s (2,520 irreducible k-points) on 4 vCPUs (AMD EPYC), summing to 52 s.", "Together these used 2.0 vCPU-hours."]}}